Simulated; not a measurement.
{"formula": "NiSeO2", "space_group": "P1", "property": "orbital make-up of the electronic states", "method": {"name": "r²SCAN+U (U = 2.4 eV on Ni), with Löwdin's projections of the states", "program": "our DFT code", "known_error": "In our tests on eleven compounds of Cr to Ni, VASP's U, which acts on other orbitals than our DFT code's, gave the d states 1 to 9 points more of the valence edge, in one made the lowest empty state another band's, and moved the d states' centre up by up to 0.4 eV and the anion's p down by up to 0.6 in the five where those were compared, while another choice of orbitals often changes a share by 10 to 60% of itself."}, "notes": ["Our DFT code projects the states on free atoms' orbitals, made orthogonal by Löwdin's method, and our own script averages over energy, so counts and shares are approximate.", "A shell's centre is the mean energy of the middle 80% of its filled states, over all its element's atoms, and its marks are the means around their 10% and 90% points. Its count includes its share of the bonds, so a formally empty shell has one too.", "What a shell has below the lowest energy that is counted, as in the 2s bands of N, O and F, is left out, so its count can be short.", "Energies are from the valence-band top, and states are counted down to −12 eV. A shell may have gaps between its marks, so its centre is a mean and needn't be a level. Weight in a distant band can pull a mark far out, and the centre too.", "The U lowers the filled states of the shell that it acts on and raises the empty ones, so these figures depend on its size.", "The shares of the highest filled and the lowest empty state are means over any states that are degenerate with them. Those within 0.3 eV can differ, since a flatter band nearby can outweigh that state.", "The rest of the states lies in shells that aren't named, such as most elements' outer s, or in no orbital, as between the atoms. Most metals' empty p shells aren't projected on, so their neighbours' counts and shares take in part of that weight.", "These states are calculated without spin–orbit coupling, which would split Se 4p.", "The remaining notes are on the crystal's structure and ground state.", "In our tests on oxides of divalent Mn or Ni, the gap in r²SCAN with a U was mostly too narrow, by up to 1.8 eV.", "r²SCAN+U can choose the wrong magnetic order, or give one to a crystal that really has none."], "caution": "The crystal's structure or ground state is in some doubt; see the notes after the results.", "values": {"filled_shells": {"Ni 3d": {"electrons_per_atom": 8.2, "centre_eV": -3.88, "lower_mark_eV": -6.2, "upper_mark_eV": -1.9}, "Se 4p": {"electrons_per_atom": 3.0, "centre_eV": -3.68, "lower_mark_eV": -7.1, "upper_mark_eV": -0.5}, "O 2p": {"electrons_per_atom": 4.9, "centre_eV": -3.97, "lower_mark_eV": -7.1, "upper_mark_eV": -1.4}}, "shares_within_0.3_eV_of_the_valence_band_top_percent": {"Se 4p": 59, "O 2p": 23, "Ni 3d": 14, "the rest": 4}, "shares_within_0.3_eV_of_the_conduction_band_bottom_percent": {"Ni 3d": 67, "Se 4p": 16, "O 2p": 9, "the rest": 8}, "shares_of_the_highest_filled_state_percent": {"Se 4p": 64, "O 2p": 21, "Ni 3d": 11, "the rest": 4}, "shares_of_the_lowest_empty_state_percent": {"Ni 3d": 54, "Se 4p": 22, "O 2p": 10, "the rest": 14}}, "structure": {"cell": {"a": 3.483, "b": 5.271, "c": 6.291, "alpha": 88.37, "beta": 87.6, "gamma": 89.68}, "sites": [["Ni", "1a", 0, 0, 0], ["Ni", "1a", 0.2016, 0.5157, 0.1744], ["Se", "1a", -0.0317, 0.4747, 0.6913], ["Se", "1a", 0.5006, 1.0084, 0.2806], ["O", "1a", 0.1734, 0.6625, 0.8864], ["O", "1a", 0.1855, 0.195, 0.7503], ["O", "1a", 0.241, 0.5742, 0.4741], ["O", "1a", 0.7019, 0.309, 0.1421]], "relaxed_in": "r²SCAN+U (U = 2.4 eV on Ni)", "starting_structure": "a calculated one from the Alexandria database"}, "ground_state": {"method": "r²SCAN+U", "program": "our DFT code", "energy_above_hull_meV_per_atom": 320, "magnetic_order": "antiferromagnetic"}, "notes_on_the_results": {"notes": ["The remaining notes are on the crystal's structure and ground state.", "The electrons with a U may settle in several states, and this is the lowest that a search found in this cell."]}, "run_times": {"this_property": ["Our DFT code, r²SCAN+U single point with density of states (16 atoms, 80 k-points, 891-point k-mesh for the density of states, spin-polarised): 4.3 min on 16 vCPUs (Intel Xeon)."]}}